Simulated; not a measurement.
{"formula": "NaPb2PuO6", "space_group": "R3", "property": "relaxed structure and formation energy", "method": {"name": "r²SCAN+U (U = 1 eV on Pu)", "program": "dft", "known_error": "On 18 oxides and halides of Np and Pu in our tests, each left out of the fit of its elements' energies, it missed measured formation enthalpies by 0.04 eV per atom on average, but, partly against estimated enthalpies, it put some halides 0.05 to 0.27 too low."}, "notes": ["A learned potential took the relaxation's first steps, and DFT finished it. No distortion of lower symmetry was looked for, except any that an order of spins or orbitals brings, so the crystal may be unstable against one.", "The values with spin–orbit coupling rest on a further run, with no atom moved and the spins started along c. All the others leave it out. Without spin–orbit coupling, the formation energy of a compound of Pb or Bi is probably too low.", "The hull is built from a list of measured and predicted phases of these elements, in the same method. Most of those were relaxed by a learned potential and then loosely by DFT, which in a few left the potential's cell as it was.", "The energies of the metals with a U, and of O₂, F₂ and Cl₂, each have a shift that is fitted to measured formation enthalpies.", "The density takes Pu's mass number as 244.", "A label such as Pb1 counts that element's sites, in the structure's order.", "The formation energy is relative to bcc Na, fcc Pb, Pu's fitted energy and O₂'s fitted energy.", "Our list of phases has no other structure of this formula, so none was compared.", "The moments on plutonium are the spins alone, without the orbital moment, which opposes the spin and is usually as large or larger. The real moments on plutonium, and their order, may be quite different, or they may vanish.", "Plutonium has no stable isotope, so this crystal is radioactive.", "The formation energy isn't corrected for spin–orbit coupling.", "In our tests on NpO₂ and PuO₂, the gap in r²SCAN+U was 0.9 to 1.4 eV too narrow (against the measured gaps in McCleskey et al., J. Appl. Phys. 113, 013515, 2013).", "With spin–orbit coupling a gap in r²SCAN+U is usually too narrow, so it needn't be nearer the real one than the gap without.", "r²SCAN+U can choose the wrong magnetic order, or give one to a crystal that really has none."], "caution": "Some of these results are doubtful; see the notes after them.", "structure": {"cell": {"a": 6.014, "c": 14.577}, "sites": [["Na", "3a", 0, 0, 0], ["Pb", "3a", 0, 0, 0.227], ["Pb", "3a", 0, 0, 0.7364], ["Pu", "3a", 0, 0, 0.5093], ["O", "9b", 0.0528, 0.7668, 0.5933], ["O", "9b", 0.0918, 0.3528, 0.1032]], "relaxed_in": "r²SCAN+U (U = 1 eV on Pu)", "before_relaxation": {"source": "a calculated one from the Alexandria database", "space_group": "R3", "cell": {"a": 6.077, "c": 15.094}, "sites": [["Na", "3a", 0, 0, 0], ["Pb", "3a", 0, 0, 0.2222], ["Pb", "3a", 0, 0, 0.734], ["Pu", "3a", 0, 0, 0.5127], ["O", "9b", 0.0439, 0.7617, 0.5948], ["O", "9b", 0.0859, 0.3554, 0.1082]]}}, "values": {"formation_energy_eV_per_atom": -1.874, "energy_above_hull_meV_per_atom": 138, "band_gap_eV": 1.63, "gap_is_direct": false, "least_direct_gap_eV": 1.65, "density_g_per_cm3": 8.48, "volume_Å3_per_atom": 15.22, "magnetic_order": "ferromagnetic", "kind_of_order_is_decided_in_this_method": false, "net_moment_μB_per_formula_unit": 1.0, "band_gap_with_spin_orbit_eV": 1.31, "dimensions_of_bonding": 3, "is_polar": true, "nearest_neighbours_Å": {"Pu–O": 2.0, "Na–O": 2.32, "Pb–O": 2.52}, "neighbours": {"Na": "6 O (3 at 2.32 and 3 at 2.43 Å) [NaO₆ octahedron, angles 86 to 100°]", "Pb1": "6 O (3 at 2.52 and 3 at 2.63 Å)", "Pb2": "6 O (3 at 2.55 and 3 at 2.62 Å)", "Pu": "6 O (3 at 2.00 and 3 at 2.01 Å) [PuO₆ octahedron, angles 87 to 95°]", "O1": "1 Pu at 2.00 Å, 1 Na at 2.32 Å and 2 Pb at 2.52 and 2.62 Å", "O2": "1 Pu at 2.01 Å, 1 Na at 2.43 Å and 2 Pb at 2.55 and 2.63 Å"}, "shortest_distances_of_other_pairs_Å": {"Na–Pb": 3.31, "Pb–Pu": 3.31}, "lowest_mixture_of_other_formulas": [{"formula": "PuO2", "space_group": "Fm-3m", "share_of_atoms": 0.3, "formation_energy_eV_per_atom": -3.613, "structure_is_from": "the Materials Project"}, {"formula": "Na2PbO3", "space_group": "C2/c", "share_of_atoms": 0.3, "formation_energy_eV_per_atom": -1.568, "structure_is_from": "the Materials Project"}, {"formula": "PbO2", "space_group": "P4_2/mnm", "share_of_atoms": 0.225, "formation_energy_eV_per_atom": -1.063, "structure_is_from": "the Materials Project"}, {"formula": "Pb3O4", "space_group": "P4_2/mbc", "share_of_atoms": 0.175, "formation_energy_eV_per_atom": -1.251, "structure_is_from": "the Materials Project"}], "energy_above_that_mixture_meV_per_atom": 138}, "notes_on_the_results": {"notes": ["The lowest orders that were compared lie within 1 meV per magnetic atom of each other, so in this method the crystal would order only below about 10 K, if at all, unless other pairs of spins couple more strongly.", "Through its 6 O, Na shares a face with 1 Pb, edges with 3 Pb, and corners with 3 Pb and 6 Pu. Through its 6 O, Pb1 shares a face with 1 Na, edges with 3 Pu, and corners with 3 Na and 6 Pb (Pb–O–Pb 107 to 114°). Through its 6 O, Pb2 shares a face with 1 Pu, edges with 3 Na, and corners with 6 Pb (Pb–O–Pb 107 to 114°) and 3 Pu. Through its 6 O, Pu shares a face with 1 Pb, edges with 3 Pb, and corners with 6 Na and 3 Pb.", "The magnetic order is undecided, since the lowest states are too close to rank with confidence.", "Occupations of the f shells' natural orbitals, out of 1 for each spin, with U = 1 eV on Pu: Pu, majority 0.99, 0.52 × 2, 0.51, 0.24, 0.21 × 2 and minority 0.36 × 3, 0.20, 0.19 × 2, 0.01. These 5f orbitals are found without spin–orbit coupling, which would mix them, so the real states are combinations of them.", "The electrons with a U may settle in several states, and this is the lowest that a search found in this cell.", "The band gap is indirect, from the zone-boundary point k = (0, 0.5, 1) to the zone-boundary point k = (0.5, 0, 0.5). Both edges of the gap belong to the majority spin. The least direct gap within one spin lies at the zone-boundary point k = (0, 0.5, 1). Here k is in the reciprocal axes of the conventional cell."]}, "run_times": {"relaxation_and_ground_state": ["The learned potential PET-OMat, first guess at the structure, which DFT may not use (10 atoms): 10 s on 4 vCPUs (Intel Xeon).", "r²SCAN+U single point, 7 runs: from 13 s (10 atoms, 4×4×4 k-mesh, light settings) to 42 s (20 atoms, 32 k-points, spin-polarised, light settings) on 4 vCPUs (Intel Xeon), summing to 3.2 min.", "r²SCAN+U single point, 6 runs (spin-polarised): from 18 s (20 atoms, 32 k-points, light settings) to 4.2 min (20 atoms, 200 k-points) on 16 vCPUs (Intel Xeon), summing to 6.3 min.", "r²SCAN+U search for the lowest filling of the orbitals, 2 runs (10 atoms, 16 k-points, spin-polarised, light settings): 15 s to 1.9 min each on 4 vCPUs (Intel Xeon).", "r²SCAN+U relaxation (10 atoms, 4×4×4 k-mesh, spin-polarised, 9 steps): 56 s on 16 vCPUs (Intel Xeon).", "r²SCAN+U single point with band energies, 2 runs (10 atoms, 400 k-points, spin-polarised): 44 s (bands at 76 k-points) and 50 s (bands at 82 k-points) on 16 vCPUs (Intel Xeon).", "r²SCAN+U single point with band energies (10 atoms, 50 k-points, bands at 17 k-points, spin-polarised): 41 s on 4 vCPUs (Intel Xeon).", "r²SCAN+U+SOC single point with band energies, 2 runs (10 atoms, 50 k-points): 50 s (bands at 17 k-points) and 4.9 min (with a search for the band edges over many further k-points) on 16 vCPUs (Intel Xeon).", "Together these used 4.3 vCPU-hours."]}}